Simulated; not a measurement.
{"formula": "ScPt3", "space_group": "Pm-3m", "property": "relaxed structure and ground state", "method": {"name": "PBE+D3", "program": "dft", "in_general": "The crystal is relaxed with density functional theory in a plane-wave PAW code, using PBE+D3, with spin. That is PBE, a GGA functional, with the D3(BJ) correction for dispersion forces. DFT starts from a learned potential's guess (PET-MAD or PET-OMat) where that lies near the starting structure, and from the starting structure too where the guess goes far. A few collinear magnetic orders are tried wherever a moment survives, and the relaxation keeps the starting symmetry unless such an order lowers it. All this is at 0 K, for perfectly ordered crystals, without zero-point energy, spin–orbit coupling or a Hubbard U."}, "values": {"volume_Å3_per_atom": 15.5, "density_g_per_cm3": 16.88, "formation_energy_eV_per_atom": -1.08, "band_gap_eV": 0.0, "magnetic_order": "none"}, "structure": {"cell": {"a": 3.958}, "sites": [["Sc", "1a", 0, 0, 0], ["Pt", "3c", 0, 0.5, 0.5]], "relaxed_in": "PBE+D3", "starting_structure": "a measured one from the Crystallography Open Database", "before_relaxation": {"space_group": "Pm-3m", "cell": {"a": 3.954}, "sites": [["Sc", "1a", 0, 0, 0], ["Pt", "3c", 0, 0.5, 0.5]]}}, "measured": ["Measured at an unlisted temperature: a = 3.954 Å (Bronger, Journal of the Less-Common Metals 12, 63, 1967; COD 1523300). The relaxed volume is 0.3% larger."], "notes_on_the_results": {"notes": ["Relaxed ScPt₃: space group Pm-3m, 4 atoms in the primitive cell, 15.50 Å³ per atom, 16.88 g/cm³", "Neighbours: Sc has 12 Pt at 2.80 Å [cuboctahedron]. Pt has 4 Sc at 2.80 Å and 8 Pt at 2.80 Å [cuboctahedron]. The shortest Sc–Sc distance is 3.96 Å.", "Formation energy: −1.080 eV per atom, from hcp Sc (space group P6_3/mmc) and fcc Pt (space group Fm-3m).", "Magnetism: no moments. No lower state came from starting with parallel spins.", "Band gap (PBE+D3): none, so it is a metal. The density of states at the Fermi level, averaged over about 0.1 eV, is 0.74 per eV per atom."]}, "run_times": {"this_calculation": ["PBE+D3 single point, 4 runs (4 atoms): from 3 s (500 k-points, light settings) to 5 s (500 k-points, spin-polarised, light settings) on 4 vCPUs (AMD EPYC), summing to 15 s.", "PBE+D3 relaxation, 2 runs (4 atoms, 5 steps): 5 s (686 k-points) and 11 s (3,456 k-points) on 4 vCPUs (AMD EPYC).", "PBE+D3 single point with band energies (4 atoms, 686 k-points, bands at 140 k-points): 4 s on 4 vCPUs (AMD EPYC).", "s-dftd3, D3 dispersion energies at several volumes (4 atoms): 1 s on 4 vCPUs (AMD EPYC).", "Together these used 2.4 vCPU-minutes."]}}